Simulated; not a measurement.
{"film": "amorphous In–Ga oxide (In:Ga = 1:2)", "defect": "one added H", "series": "Added H atoms in amorphous In–Ga oxide (In:Ga = 1:2), from site to site", "method": "Plane-wave PAW DFT in our DFT code, at the one k-point (¼, ¼, ¼) and at the film's own fixed lattice. r²SCAN found the structures, with the middle of a smooth cutoff at 330 eV in the searches and then at 540 eV. HSE06, DD-PBE0 and HISS are single points at those structures, at 510 eV. DD-PBE0 has 1/ε∞ = 0.284 of exact exchange, by the film's calculated ε∞, and HISS is a double range-separated hybrid. An even number of electrons was relaxed without spin, and then tested for a lower magnetic state in r²SCAN, but in the hybrids only at saddles with a narrow gap. \"HSE06, relaxed\" is no single point, but has each structure converged again in HSE06. At each charge DFT relaxed starting structures about the site, and for a full shell that stayed there a learned potential proposed more. The lowest form at the site was taken, which needn't be the lowest in the cell. Where hops were searched, it then settled, step by step, into any lower minimum that it reaches with its electrons kept, either over less than 0.2 eV or, if that minimum is no hop away, by a way no higher than its lowest hop. Values are for the settled form unless they say otherwise. H was searched throughout one sphere, of radius 3.5 Å about an O, so its forms lie at different places. At +1 it's a hydroxyl. At −1 it was searched as H⁻ on metal, and separately as a hydroxyl beside two electrons that metals trap within 4.2 Å of the H, and a level takes the lower of those in each method unless it says otherwise. That second search mostly began by drawing two metals together as the O between them made way. It had no learned potential, hops or settling, so how fast its form arises is unknown, and charge 0 wasn't started from it. A formation energy has the Fermi level at the conduction edge, counts O from ½O₂ and H from ½H₂ at rest, and has Kumagai and Oba's correction for a charge's images. A level (q/q′) is the Fermi level at which those charges tie. Levels are counted from the same method's conduction edge in the perfect cell, with its atoms at rest, so a negative one is in the gap and a positive one in the band. That edge is at Γ, from a 2×2×2 mesh. Electrons that spread over more than a quarter of the atoms are the band's, and give no value. Atoms' shares and charges, lengths and harmonic wavenumbers are r²SCAN's. A free energy adds the ideal gas and three modes for each atom that comes or goes, and no other change in the film's vibrations or edges. To see whether the glass itself had relaxed, each full shell's form was undone, with any missing O put back in the best of up to 25 holes. A form one hop away wasn't, and may include such a gain. It's the end of one of the lowest few hops, and others may end lower. In, Ga and Zn count as bonded to O within 2.65, 2.35 and 2.5 Å, and to H within 2.45, 2.2 and 2.25. A bond to O is broken or made if it passes that by 0.15 Å on both sides. Coordinates are in Å from the O, the vacant site, the H or the middle of two H.", "film's_making": "The film is modelled by 8 cubic, periodic and stoichiometric cells of 180 atoms, with no surface and no hydrogen of their own. A learned potential cooled each from a melt, at 10 K/ps from 1,900 to 700 K, at no pressure. r²SCAN relaxed the cells to zero pressure, though a cube keeps a shear stress of about 1 GPa, and aged them: it put a vacancy (neutral, and +2) or a proton at each O, or a hydride beside each metal atom, relaxed, undid that and relaxed again, and kept any form that was over 0.04 eV lower with no O–O or metal–metal bond. A wider search can still find lower ones. A sputtered or ALD film isn't made so, and its structure may differ.", "known_errors": "At 34 sites r²SCAN's search was repeated with twice the effort and another seed. Of their 60 forms, 49 kept their energy within 0.05 eV. Seven came out lower, by up to 0.4 eV (about 30% of r²SCAN's gap), and four higher, by up to 0.75. Forms in five compositions were relaxed again in cells eight times as large, in r²SCAN at the lower cutoff and with no new search. Some bare vacancies then gave their electrons to the band, and fell by 0.4 to 1.5 eV (30% of r²SCAN's gap or more), so the small cell can hold forms that a film wouldn't. They were all three neutral ones whose filled level lay within 0.3 eV of the conduction edge, three of 13 from there to 0.7, and seven of nine at +1 within 0.6, but none of 13 deeper forms. With electrons kept at the defect, 39 levels moved by 0.05 eV (root mean square; 4% of that gap), and 81 formation energies by 0.06, but 20 others, in which more than five atoms move over 0.5 Å, by 0.18 (15%). At the same structures, 16 r²SCAN levels differed in VASP by 0.04 eV, and 40 formation energies by 0.07 (root mean squares; 3 and 5% of the gap). From each method's conduction edge, 29 levels lay on average 0.57 eV higher in r²SCAN than in the RPA with G₀W₀'s edge, and 0.40 higher in HSE06 (19 and 14% of G₀W₀'s gap). DD-PBE0's and HISS's differed from the RPA's by 2 and 5% of it (root mean squares), though their gaps are 17% wider. Those tests were made before the hydroxyl was searched at −1. With about twice the starts its energy stayed within 0.05 eV at 17 of 24 sites, fell at six, by up to 0.3 eV (about 25% of r²SCAN's gap), and rose at one, by 0.4. A site then also starts from the whole cell's other minima, which lowered about one in eight, by a median of 0.3 eV and up to 1.2. Others may be missed by as much. In cells eight times as large, 20 forms with two electrons trapped beside one H were relaxed again too. Five of the nine whose filled level lay over r²SCAN's conduction edge or within 0.3 eV of it gave them to the band, but none of 11 deeper ones. With their electrons kept, their levels moved by 0.05 eV (root mean square; 3% of r²SCAN's gap). With the hydroxyl, 13 r²SCAN levels differed in VASP by 0.02 eV (2% of the gap), and 11 lay on average 0.57 eV over the RPA's, HSE06's 0.36 over, DD-PBE0's 0.04 under and HISS's 0.06 over (19, 12, 1 and 2% of G₀W₀'s gap). The correction for images puts its whole charge at the H, which by a model of two point charges lowers its level by about 0.02 eV.", "lab_check": "We found no measured thermodynamic level or formation energy of this defect in an amorphous film, so those and their trends with composition are unchecked. r²SCAN and HSE06 make H a shallow donor in crystalline ZnO, In₂O₃ and β-Ga₂O₃, as H or muonium is observed to be, while DD-PBE0 and HISS put its (+1/−1) level 0.3 eV under β-Ga₂O₃'s conduction edge. In dense amorphous InGaZnO₄ each method makes the lowest H⁺ stabler than the lowest H⁻ up to the conduction edge, in all eight cells, and in HSE06 no neutral atom was stable at any of 58 sites, as measured carriers and muons imply. A hydroxyl beside two trapped electrons, which was searched after that check, is stabler than the cell's lowest H⁺ at the edge in one of them in DD-PBE0 and HISS, and in none in r²SCAN or HSE06. With no bar set, H⁻'s filled level there (at the 50 or so sites where it stood out from the valence band) was on average 27% shallower in HSE06 than a measured state that grows with H but may be OH's, and 3 to 6% deeper in HISS and DD-PBE0. Five of hydrogen's harmonic wavenumbers in crystalline ZnO and In₂O₃ were 5.3% from measured ones in r²SCAN (root mean square, with the stretches' anharmonicity taken out), which just misses our bar of 5%. HSE06's gap of amorphous InGaZnO₄ is 21% under measured ones, and DD-PBE0's and HISS's are 8 to 9% over.", "cell": {"atoms": "In24 Ga48 O108", "side_Å": 13.04, "film's_density_g/cm³": 5.82}, "site": "cell 5, site 92, an O that was chosen at random, apart from its cell's others", "cell's_gap_eV": {"r²SCAN": 1.83, "HSE06": 2.89, "DD-PBE0": 3.92, "HISS": 3.87, "HSE06, relaxed": 2.94}, "calculated_static_permittivity_in_the_correction": 12.8, "charges": [{"charge": "+1", "starting_structures": "58, of which 13 went to another place or bonding", "hydrogen_is": "a hydroxyl", "hydrogen": [{"nearest_O_Å": 1.007, "next_O_Å": 1.53, "between_those_O_Å": 2.53, "nearest_O's_metals": "Ga at 2.09 Å (5 O), In at 2.23 Å (5 O), In at 2.35 Å (6 O)", "Bader_charge_e": 0.6}], "from_the_chosen_site_Å": 3.44, "film's_change": {"furthest_move": "In by 0.60 Å", "move_over_0.5_Å": "1 In and 1 O"}, "atoms_within_3.5_Å_xyz": "H 0.00 0.00 0.00; O 0.33 -0.76 0.57; O -0.60 1.23 -0.69; Ga -1.38 -0.12 -1.85; In 1.80 0.63 1.52; O -0.28 -1.71 -1.96; In -1.79 -1.34 1.39; Ga 0.41 -2.64 -0.32; O -2.56 -1.07 -0.61; In -1.27 2.36 1.03; O 2.57 1.30 -0.25; O 0.27 1.68 2.38; In 1.11 1.99 -1.86; O 0.09 0.59 -3.16; O -2.57 0.75 1.84; O -0.75 -3.17 1.05", "H's_wavenumbers_cm⁻¹": [2832, 1314, 1037], "formation_energy_eV": {"r²SCAN": -0.98, "HSE06": -0.78, "DD-PBE0": -0.36, "HISS": -0.45, "HSE06, relaxed": -0.74}, "of_which_the_images'_correction_in_r²SCAN_eV": 0.09}, {"charge": "0", "searched_without": "any start from the hydroxyl beside trapped electrons, which with one electron may be a form too, and the lowest", "starting_structures": "2, of which 1 trapped their charge elsewhere in the film and 1 gave electrons to the conduction band", "no_form": "r²SCAN found none here, and the hybrids weren't tried."}, {"charge": "−1", "searched_as": "H⁻ on metal", "starting_structures": "45, of which 6 went to another place or bonding and 10 gave electrons to the conduction band", "hydrogen_is": "H on metal", "hydrogen": [{"nearest_O_Å": 2.42, "its_metals": "Ga at 1.56 Å (4 O)", "Bader_charge_e": -0.44}], "from_the_chosen_site_Å": 3.04, "film's_change": {"furthest_move": "Ga by 1.06 Å", "move_over_0.5_Å": "1 Ga and 1 O", "bonds_broken": "1 Ga–O", "bonds_made": "1 Ga–O"}, "atoms_within_3.5_Å_xyz": "H 0.00 0.00 0.00; Ga -1.02 -0.11 1.18; O -0.30 -2.16 -1.05; In 1.46 -1.13 -1.68; O 0.25 2.44 -0.70; O 2.53 0.29 -0.55; Ga 1.88 1.92 -0.19; O 0.29 -0.14 2.69; O -1.17 1.67 1.87; Ga 0.06 -2.74 0.67; O -2.79 -0.04 0.39; O -1.45 -2.03 1.52; O 1.67 -2.13 1.23; O 0.59 0.27 -2.96; In -0.37 2.20 -2.70", "H's_wavenumbers_cm⁻¹": [1915, 818, 661], "highest_filled_Kohn–Sham_level_with_over_8%_on_H,_where_near_or_over_the_valence_edge_eV": {"r²SCAN": -1.55, "HSE06": -2.48, "DD-PBE0": -3.48, "HISS": -3.36, "HSE06, relaxed": -2.55}, "formation_energy_eV": {"r²SCAN": 0.96, "HSE06": 0.81, "DD-PBE0": 0.34, "HISS": 0.33, "HSE06, relaxed": 0.76}, "of_which_the_images'_correction_in_r²SCAN_eV": 0.08, "to_add_for_a_free_energy_eV": {"for its H, against 0.05 bar of H₂": {"100 °C": 0.33}}}, {"charge": "−1", "searched_as": "a hydroxyl beside two trapped electrons", "starting_structures": "96, of which 38 gave electrons to the conduction band, 14 went to another place or bonding and 7 trapped their charge elsewhere in the film", "hydrogen_is": "a hydroxyl", "hydrogen": [{"nearest_O_Å": 0.97, "next_O_Å": 1.94, "between_those_O_Å": 2.87, "nearest_O's_metals": "In at 2.18 Å (5 O), In at 2.21 Å (5 O)", "Bader_charge_e": 0.57}], "trapped_electrons": {"of_the_highest_filled_level": "In with 5 O has 20% (and gains 0.63 e), Ga with 3 O has 17% (and gains 0.52 e)", "closest_of_those_metals": "In–Ga at 2.61 Å, against 3.12 in the perfect film"}, "from_the_chosen_site_Å": 2.49, "film's_change": {"furthest_move": "O by 2.12 Å", "move_over_0.5_Å": "8 O, 2 Ga and 2 In", "bonds_broken": "3 In–O and 4 Ga–O", "bonds_made": "3 In–O and 3 Ga–O"}, "atoms_within_3.5_Å_xyz": "H 0.00 0.00 0.00; O -0.55 0.80 -0.04; O 1.26 -1.36 -0.59; Ga -0.33 -1.59 -1.68; O -1.45 -1.85 -0.20; In 1.07 2.18 0.56; In -2.54 -0.07 0.15; O 1.45 0.78 2.00; In 2.35 -0.98 1.24; O 0.52 -1.69 2.26; O -0.85 -0.16 -2.75; Ga -0.76 -0.48 2.93; O 1.68 2.53 -1.39", "H's_wavenumbers_cm⁻¹": [3612, 1116, 549], "trapped_electrons'_Kohn–Sham_level_eV": {"r²SCAN": -0.75, "HSE06": -1.42, "DD-PBE0": -2.35, "HISS": -2.05, "HSE06, relaxed": -1.5}, "formation_energy_eV": {"r²SCAN": 0.97, "HSE06": 0.83, "DD-PBE0": 0.41, "HISS": 0.56, "HSE06, relaxed": 0.8}, "of_which_the_images'_correction_in_r²SCAN_eV": 0.04, "relaxed_at_+1,_in_r²SCAN_at_the_lower_cutoff": {"over_the_form_given_at_+1_eV": 0.83, "film's_furthest_atom_from_its_first_place_Å": 1.7}}], "level_(+1/−1)_from_the_conduction_edge_eV": {"r²SCAN": 0.97, "HSE06": 0.79, "DD-PBE0": 0.35, "HISS": 0.39, "HSE06, relaxed": 0.75}, "that_level_with_each_form_at_−1_eV": {"searched as H⁻ on metal": {"r²SCAN": 0.97, "HSE06": 0.79, "DD-PBE0": 0.35, "HISS": 0.39, "HSE06, relaxed": 0.75}, "searched as a hydroxyl beside two trapped electrons": {"r²SCAN": 0.98, "HSE06": 0.8, "DD-PBE0": 0.38, "HISS": 0.51, "HSE06, relaxed": 0.77}}, "stable_charge_at_the_conduction_edge,_before_any_hop": {"r²SCAN": "+1", "HSE06": "+1", "DD-PBE0": "+1", "HISS": "+1", "HSE06, relaxed": "+1"}, "those_methods_agree_on_it": true, "repeats": [{"method": "r²SCAN in VASP 6.6.1, with its usual PAW potentials (In_d, Ga_d, Zn, O and H), at 600 eV and at the same k-point and structures. Where a filled level lies within 0.5 eV of the conduction edge, the lower of a singlet and a triplet is taken. A charged cell's PBEsol start warns of BRMIX, as it begins from neutral atoms. The gases, the alignment, the gap and the edge are VASP's own, the last two from a run at Γ alone.", "cell's_gap_eV": 1.8, "formation_energy_by_charge,_with_the_first_form_at_−1_eV": {"+1": -0.98, "−1": 0.98}, "level_(+1/−1)_with_the_first_form_at_−1,_from_the_conduction_edge_eV": 0.98}], "notes": ["In the first form at −1, the film doesn't go back once the defect is undone, but in r²SCAN stays 0.18 eV over where it began.", "In the second form at −1, a start whose charge was trapped further off, and so doesn't count as this defect's, lay 0.4 eV lower in the search.", "In the second form at −1, the film doesn't go back once the defect is undone, but in r²SCAN stays 0.38 eV over where it began."], "note_on_the_runs": "A run of rough relaxations has up to four, with the time of all and the steps of the longest.", "run_times": ["rough r²SCAN relaxations of a search, in our DFT code, 58 runs (180 to 181 atoms): 89 to 2,133 s each on 4 vCPUs (AMD EPYC, Intel Xeon).", "relaxations with a learned potential, and not DFT, 2 runs (181 atoms): 8 s each on one shared H100.", "r²SCAN relaxation and single point, in our DFT code, 6 runs (180 to 181 atoms): 257 to 631 s each on 8 vCPUs (Intel Xeon).", "single points in HSE06, DD-PBE0, HISS, with the search for lower states, in our DFT code, 4 runs (180 to 181 atoms): 47 to 68 s each on one H100.", "HSE06 relaxation and single point, in our DFT code, 4 runs (180 to 181 atoms): 27 to 35 s each on one H100.", "r²SCAN force constants by finite differences, in our DFT code, 3 runs (181 atoms): 195 to 728 s each on 8 vCPUs (AMD EPYC, Intel Xeon).", "the molecule H₂ in each method, in our DFT code (2 atoms): 43 s on one H200.", "single points in r²SCAN, HSE06, DD-PBE0, HISS, with the search for lower states, in our DFT code (180 atoms): 138 s on one H100.", "single points in HSE06, with the search for lower states, in our DFT code (180 atoms): 41 s on one H100."]}